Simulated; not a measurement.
{"formula": "Rb2SrP4O12", "space_group": "I-4", "property": "spin–orbit splittings at the band edges", "method": {"name": "r²SCAN with spin–orbit coupling", "program": "dft", "known_error": "In our tests on 11 semiconductors with no atom heavier than tellurium, r²SCAN's split-off energies were typically 5% under the measured ones (in Carrier and Wei, arXiv:cond-mat/0403409), while its gaps are usually too narrow, and its spin splittings have had only one test against measurement (Sakano et al., arXiv:1205.3005)."}, "notes": ["The bands, and so the gap, were made self-consistent with spin–orbit coupling, with no atom moved.", "Coordinates of k are in the reciprocal axes of the conventional cell.", "The remaining notes are on the crystal's structure and ground state.", "The gap in r²SCAN is typically 20 to 30% too narrow, by our tests."], "structure": {"cell": {"a": 7.609, "c": 10.291}, "sites": [["Rb", "4e", 0, 0, 0.1731], ["Sr", "2c", 0, 0.5, 0.25], ["P", "8g", 0.1583, 0.2128, 0.5302], ["O", "8g", 0.048, 0.8099, 0.5662], ["O", "8g", 0.1252, 0.6864, 0.0471], ["O", "8g", 0.1851, 0.7471, 0.3447]], "relaxed_in": "r²SCAN", "starting_structure": "a calculated one from the Materials Project"}, "values": {"r²SCAN_gap_without_the_coupling_eV": 6.48, "r²SCAN_gap_with_the_coupling_eV": 6.48, "valence_top_at": "zone-boundary point k = (0.5, 0.5, 0.5)", "conduction_bottom_at": "Γ", "valence_spin_splitting_meV": 13, "conduction_spin_splitting_meV": 0, "conduction_spin_splitting_coefficient_α_eV_Å": "under 0.05"}, "ground_state": {"method": "r²SCAN", "program": "dft", "energy_above_hull_meV_per_atom": 0, "magnetic_order": "none"}, "notes_on_the_results": {"notes": ["Without the coupling, neither edge is a threefold level that lies clear of the other bands, so no split-off energy is given.", "Spins at the valence edge: the band's two branches lie 13 meV apart, with their spins along [0 0 1]. The edge is a valley away from the k-points at which time reversal makes them meet, so it has no linear coefficient. Of such points the band comes nearest to the edge at the zone-boundary point k = (0.5, 0, 0.5), 28 meV lower, near which its branches part by 2αk, with α of 0.07 eV Å roughly along [2 −3 −1] and next to nothing across it.", "Spins at the conduction edge: the band's two branches lie within 1 meV of each other. Near Γ they have no splitting that is linear in k, or one with a coefficient under 0.05 eV Å."]}, "run_times": {"this_property": ["r²SCAN+SOC single point with band energies (19 atoms, 3×3×3 k-mesh, with a search for the band edges over many further k-points): 51 s on 16 vCPUs (Intel Xeon)."]}}